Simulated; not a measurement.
{"formula": "FeSbS", "space_group": "P2_1/c", "property": "point defect", "of": {"defect": "interstitial H"}, "method": {"name": "DD-RSH-CAM supercell at one k-point, with the atoms held where r²SCAN left them after a search in PBEsol, and corrected for its size", "program": "VASP 6.6.1, with our DFT code for the band gap and the permittivities, and pydefect 0.10.1 for the correction", "known_error": "Hydrogen's levels were 0.13 eV from measured ones on average in eight semiconductors."}, "notes": ["Charges from +1 to −1 were calculated, in a supercell of 72 atoms whose images lie 11.2 Å apart. There, at one mean-value k-point, away from Γ, VASP relaxed 14 defect structures with PBEsol, and then, with r²SCAN, the best at each charge that the defect held. A relaxation stops, often at its first step in the second functional, once it is predicted to gain under 4 meV more in the first or 8 meV in the second, and that gain is counted. One that runs out of steps may have up to 50 meV left. The size correction (after Kumagai and Oba) uses a static permittivity of 33 to 35 by axis.", "VASP then ran DD-RSH-CAM on three of the defect's structures and on the perfect cell, with the atoms held. Those are the states that were stable in r²SCAN or might become so, and the hybrid hasn't tested any other charge. The valence-band top is the perfect cell's highest level, moved by r²SCAN's step from its k-point to the true top, and the gap of 0.6 eV is DD-RSH-CAM's by our DFT code. These values leave out spin–orbit coupling, which hardly changes the ground state's gap. DD-RSH-CAM's share of exact exchange falls from 100% at short range to 4% at long range, which is the inverse of the crystal's electronic permittivity, and is half way between at 0.3 Å. Where a band edge is made of d levels whose shell isn't full, DD-RSH-CAM's gap can be far too wide: by 1 to 3 eV in the monoxides from MnO to NiO (Liu et al., 2020, J. Phys.: Condens. Matter 32, 015502). In our tests it is 0.7 eV too wide in TiO₂, whose shell is empty, and in LiCoO₂, whose cobalt has no moment, it is 6.5 eV where HSE06 gives 4.2.", "Only its likeliest places were calculated, so a lower one may have been missed."], "caution": "Some of these results are doubtful; see the notes after them.", "values": {"stable_charges": null, "transition_levels": null}, "structure": {"cell": {"a": 6.018, "b": 5.908, "c": 5.996, "beta": 112.19}, "sites": [["Fe", "4e", 0.1986, 0.0169, 0.1972], ["Sb", "4e", 0.3527, 0.6319, 0.1305], ["S", "4e", 0.1415, 0.137, 0.8288]], "relaxed_in": "r²SCAN", "starting_structure": "a measured one from the Crystallography Open Database"}, "ground_state": {"method": "r²SCAN", "program": "our DFT code", "energy_above_hull_meV_per_atom": 114, "magnetic_order": "none"}, "notes_on_the_results": {"notes": ["Its levels in DD-RSH-CAM aren't settled, since not every run finished soundly.", "Counting from the valence-band top, the study from r²SCAN's energies, in HSE06's gap of 1.3 eV, has (+1/0) shallow, about 0.044 eV from the conduction-band bottom by a hydrogen-like model.", "These further numbers aren't settled. By DD-RSH-CAM's own states, at +1 and −1, the charge is +1 throughout the gap.", "The remaining notes are on the crystal's structure and ground state.", "Without spin–orbit coupling, a narrow gap in r²SCAN of a compound of Sb, Te, Hg or Tl can be too wide as well as too narrow."]}, "run_times": {"this_property": ["Our DFT code, r²SCAN DFPT permittivity and Born charges with their ground state (12 atoms, 120 k-points, further k-points of its own for the field's response): 25 s on 16 vCPUs (AMD EPYC).", "Our DFT code, RPA@r²SCAN dielectric matrix at one q-point with its ground state (12 atoms, 4 k-points, 823 empty bands, 150 eV screening cutoff): 23 s on 16 vCPUs (AMD EPYC).", "Our DFT code, DD-RSH-CAM single point, 2 runs (12 atoms, 80 k-points): 2.1 to 2.7 min each on 16 vCPUs (AMD EPYC).", "Our DFT code, DD-RSH-CAM's screened stand-in single point with band energies (12 atoms, 80 k-points, bands at 4 k-points): 2.8 min on 16 vCPUs (AMD EPYC).", "Our DFT code, r²SCAN single point (12 atoms, 48 k-points): 9 s on 4 vCPUs (AMD EPYC).", "Our DFT code, HSE06 single point with band energies (12 atoms, 80 k-points, bands at 4 k-points): 2.6 min on 16 vCPUs (AMD EPYC).", "Our DFT code, HSE06 single point (12 atoms, 80 k-points): 82 s on 16 vCPUs (AMD EPYC).", "Our DFT code, r²SCAN single point with band energies (12 atoms, 96 k-points, bands at 4 k-points): 12 s on 4 vCPUs (AMD EPYC).", "Our DFT code, r²SCAN DFPT Γ-point phonons, permittivity and Born charges with their ground state (12 atoms, 120 k-points, further k-points of its own for the field's response): 58 s on 16 vCPUs (AMD EPYC).", "pydefect, finite-size charge corrections, 16 runs: 2 to 4 s each on 4 vCPUs (AMD EPYC), summing to 51 s.", "Its runs, timed or not, include those on the perfect crystal, and the semilocal search for the defect's structures."]}}